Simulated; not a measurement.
{"step": "H in the O vacancy → the vacancy + H on a nearby anion, in a cell of charge +1", "site": "a vacancy of O", "place": "0.2 Å into the monoclinic HfO₂ from interface 1, monoclinic HfO₂(001) under amorphous SiO₂", "stack": "monoclinic HfO₂(001) on amorphous SiO₂", "series": ["the reactions of one O vacancy (at O227, a vacancy of O) in a stack of monoclinic HfO₂(001) on amorphous SiO₂, by the reagent", "the step H in the O vacancy → the vacancy + H on a nearby anion, in a cell of charge +1, at the O vacancy of amorphous SiO₂ in a stack of monoclinic HfO₂(001) on amorphous SiO₂, by its depth at interface 1, monoclinic HfO₂(001) under amorphous SiO₂", "H in the O vacancy → the vacancy + H on a nearby anion, in a cell of charge +1, at the vacancy that O227 leaves in a stack of monoclinic HfO₂(001) on amorphous SiO₂, and in stacks of the same bonding, by the share of Zr among Hf and Zr"], "model": "The clean cell has 267 atoms and is 11.5 × 11.6 Å in the plane. It repeats 13 Å of monoclinic HfO₂ and 14 Å of amorphous SiO₂, with no vacuum. The periodic stack has 13 Å of monoclinic HfO₂(001), at its own lattice, and 14 Å of amorphous SiO₂, with two abrupt interfaces and no hydrogen. The glass was melted and quenched between the crystal's faces, with springs to keep the crystal whole, on the learned potential NEP89, and then annealed on the learned potential PET-MAD, while a restraint kept the layers from polarising along the normal. This one was chosen from 8 that r²SCAN relaxed, by their energies, gaps, built-in fields and odd coordinations. r²SCAN aged it by keeping whichever of 377 local disturbances lowered it, and relaxed its atoms and its period. It is one model of many possible local structures.", "method": "Plane-wave PAW DFT in our DFT code, with waves that fade out about a cutoff of 510 eV and end at 561, the one k-point (¼, ¼, ¼) and 0.01 eV of Gaussian smearing. A model of springs sketched routes for this step, with its possible partners and the sides from which they meet. A learned potential followed those, and proposed 4 routes. The meta-GGA r²SCAN took a single point at each one's top, and relaxed the ends of the lowest 3, with all atoms free in a fixed lattice. It ran a climbing-image nudged elastic band of five inner images on 3 of them, and the one with about the lowest top is given, with a preference for the named bonds and for low ends. The screened hybrid HSE06 then relaxed that route's ends and band again. The values in the double range-separated hybrid HISS are single points on HSE06's structures. A charge's periodic images are removed by this study's own solution of Komsa and Pasquarello's model for layered dielectrics. A band edge is the bulk's in the same functional, lined up by the potential in its layer. Every functional's start, top and end were solved with a search for lower electronic states. This is one step at one site of one model, and another mechanism can be lower. The energies have no vibrations, tunnelling or temperature.", "known_errors": "Against 10 measured activation energies of H₂'s reaction with dangling bonds and of the H's loss, with zero-point terms, HSE06 was 0.35 eV off on average (16% of their size). That missed our marks, but beat predicting no change between like cases. The others' mean misses were: HISS 0.36 eV (17%), r²SCAN 0.39 eV (18%). At the Si and Ge of a channel, its barriers counted from H₂ in the gas were on average 0.33 eV too low (21%), and its energies to free an H atom 0.48 eV too high (18%). Some of the measured barriers count from H₂ dissolved in the oxide, which could move that first error by 0.1 eV (6%) either way. Those are all in Si, SiGe, SiC or SiO₂, and no other material's, passivant's or step's energy was checked. In 162 cases drawn at random, a wider search from another seed found a top over 0.1 eV lower in r²SCAN for 11, by up to 1.05 eV (65% of its barrier). In 124 cases, VASP's r²SCAN barrier on the same structures differed by 0.01 eV on average (0.9%).", "notes": ["In HSE06 the program warned that an end may lie above its minimum, which would make the barrier from it too low.", "In HSE06 the path dips at least 0.14 eV under its start on that side of the top, so the barrier from that dip is higher."], "conventions": "The reaction energy is the end's less the start's. Each is this route's own local minimum, with the reactants or the products side by side, and their lowest form can lie well under it. Atoms keep their numbers in the clean stack, but for added ones and the site's own H, which follow those, and z runs across the layers. Each near atom is given in one periodic image, so a bond may cross the cell's edge. An IAO charge is an atom's charge in our DFT code's intrinsic atomic orbitals. This thin cell's gap is wider than the bulk's, so it can hold a carrier on atoms that it would leave in a thick layer.", "bonds_in_HSE06": {"broken": ["Hf46–H268", "Si152–H268"], "formed": ["Hf46–Si152", "O237–H268"]}, "barrier_eV": {"HSE06": 2.15, "HISS": 2.41, "r²SCAN": 2.2}, "reverse_barrier_eV": {"HSE06": 0.63, "HISS": 0.72, "r²SCAN": 0.58}, "reaction_energy_eV": {"HSE06": 1.52, "HISS": 1.69, "r²SCAN": 1.62}, "agreement_of_the_functionals": {"spread_of_the_barrier": "0.26 eV, or 12% of HSE06's barrier", "all_give_the_reaction_energy_one_sign": true}, "paths": {"HSE06": {"distance_along_it_angstrom": [0.0, 1.38, 2.24, 3.52, 4.92, 6.17, 7.56], "uncorrected_energy_eV": [0.0, -0.14, 0.13, 1.59, 2.07, 1.51, 1.46], "lengths_angstrom": {"Hf46–Si152": [3.57, 3.33, 3.38, 3.09, 2.89, 2.93, 2.96], "Hf46–H268": [2.39, 2.44, 2.45, 2.97, 3.72, 4.39, 4.96], "Si152–H268": [1.46, 1.47, 1.47, 2.23, 2.3, 2.41, 2.56], "O237–H268": [2.53, 2.58, 2.5, 2.44, 1.28, 0.97, 0.97]}}, "r²SCAN": {"distance_along_it_angstrom": [0.0, 0.9, 1.88, 2.85, 3.82, 5.02, 6.46], "uncorrected_energy_eV": [0.0, 0.18, 1.59, 1.77, 2.13, 1.61, 1.56], "lengths_angstrom": {"Hf46–Si152": [3.55, 3.38, 3.14, 3.0, 2.89, 2.92, 2.96], "Hf46–H268": [2.35, 2.48, 2.82, 3.51, 3.71, 4.35, 4.95], "Si152–H268": [1.47, 1.48, 2.11, 2.54, 2.3, 2.4, 2.55], "O237–H268": [2.54, 2.46, 2.54, 2.12, 1.28, 0.98, 0.97]}}}, "hydrogen's_vibrations_in_r²SCAN": {"moving_atoms_with_all_others_held": ["H268"], "harmonic_modes_per_cm": {"start": [729, 911, 2288], "top": ["1048i", 1203, 1485], "end": [270, 1072, 3625]}, "zero_point_energy_to_add_eV": {"barrier": {"H": -0.077, "D": -0.054}, "reverse_barrier": {"H": -0.141, "D": -0.1}, "reaction_energy": {"H": 0.064, "D": 0.046}}}, "rates": {"about": "Estimates as (kT/h) exp(−barrier/kT), with any zero-point term above, and with no entropy or tunnelling. They are for atoms that already lie as at that end, so the supply of a reactant isn't in them. A barrier under 0.15 eV has none, nor has a path with no top between its ends, or an end that is held or that lies over a dip. The isotope ratio is from the harmonic partition functions of the modes above. An error of 0.1 eV is a factor of 18 at 125 °C, and of 6 at 400 °C.", "forward at 125 °C": {"log10_per_second": {"r²SCAN": -14.0}, "rate_over_that_with_D_for_every_moving_H": 2.1}, "forward at 400 °C": {"log10_per_second": {"r²SCAN": -2.7}, "rate_over_that_with_D_for_every_moving_H": 1.7}, "reverse at 125 °C": {"log10_per_second": {"HSE06": 6.7, "HISS": 5.6, "r²SCAN": 7.4}, "spread_in_decades": 1.8, "rate_over_that_with_D_for_every_moving_H": 4.1}, "reverse at 400 °C": {"log10_per_second": {"HSE06": 9.5, "HISS": 8.8, "r²SCAN": 9.9}, "spread_in_decades": 1.1, "rate_over_that_with_D_for_every_moving_H": 2.5}}, "electrons_in_HSE06": {"gap of monoclinic HfO₂, eV": 5.68, "start": {"iao_charges": {"H268": -0.19, "Si152": 1.57, "Hf46": 1.5, "Hf41": 1.55, "O237": -0.89}}, "top": {"iao_charges": {"H268": 0.4, "Si152": 1.0, "Hf46": 1.39, "Hf41": 1.55, "O237": -0.81}, "localised orbitals over the valence edge of monoclinic HfO₂": [{"eV": 0.93, "spin": "both", "filling": 1.0, "largest_shares": {"Si152": 0.44, "Hf46": 0.11, "O145": 0.09}}, {"eV": 5.57, "spin": "both", "filling": 0.0, "largest_shares": {"Hf46": 0.16, "Hf41": 0.15, "Si152": 0.12, "O94": 0.05}}]}, "end": {"iao_charges": {"H268": 0.44, "Si152": 0.98, "Hf46": 1.42, "Hf41": 1.54, "O237": -0.76}, "localised orbitals over the valence edge of monoclinic HfO₂": [{"eV": 0.55, "spin": "both", "filling": 1.0, "largest_shares": {"Si152": 0.47, "O145": 0.1, "Hf46": 0.08}}, {"eV": 5.36, "spin": "both", "filling": 0.0, "largest_shares": {"Si152": 0.23, "Hf46": 0.17, "Hf41": 0.1, "O145": 0.06}}]}}, "ends_in_HSE06": {"start": [{"atom": "H268", "bonds_angstrom": {"Si152": 1.465, "Hf46": 2.395}, "bond_angles_degrees": [134.0]}, {"atom": "Si152", "bonds_angstrom": {"H268": 1.465, "O237": 1.611, "O145": 1.62, "O233": 1.646}, "bond_angles_degrees": [93.1, 109.3, 110.2, 110.8, 114.4, 117.7]}, {"atom": "Hf46", "bonds_angstrom": {"O249": 1.892, "O122": 1.978, "O106": 2.069, "O149": 2.074, "O118": 2.124, "H268": 2.395}}, {"atom": "Hf41", "bonds_angstrom": {"O265": 1.999, "O105": 2.014, "O130": 2.036, "O145": 2.089, "O94": 2.093, "O116": 2.175}}, {"atom": "O237", "bonds_angstrom": {"Si152": 1.611, "Si151": 1.649}, "bond_angles_degrees": [130.7]}], "end": [{"atom": "H268", "bonds_angstrom": {"O237": 0.965}}, {"atom": "Si152", "bonds_angstrom": {"O145": 1.646, "O233": 1.666, "O237": 2.051, "Hf46": 2.963}, "bond_angles_degrees": [91.0, 95.4, 102.6, 105.1, 112.7, 139.6]}, {"atom": "Hf46", "bonds_angstrom": {"O249": 1.895, "O122": 2.007, "O149": 2.097, "O118": 2.133, "O106": 2.14, "Si152": 2.963}}, {"atom": "Hf41", "bonds_angstrom": {"O265": 2.006, "O105": 2.016, "O130": 2.035, "O94": 2.088, "O145": 2.09, "O116": 2.18}}, {"atom": "O237", "bonds_angstrom": {"H268": 0.965, "Si151": 1.72, "Si152": 2.051}, "bond_angles_degrees": [110.6, 118.9, 129.7]}]}, "near_atoms_in_HSE06_angstrom": {"start": {"H268": [0.11, 0.32, -1.73], "O211": [1.12, -1.07, -0.2], "O237": [-1.46, 1.31, -0.01], "Si152": [-1.19, 0.97, -1.56], "Si161": [2.58, -0.7, -0.81], "Si151": [-2.73, 0.93, 0.96], "O149": [2.44, 0.24, -2.12], "O261": [-2.36, 0.33, 2.4], "O232": [-3.42, -0.24, 0.09], "O233": [-2.35, 0.13, -2.38], "O145": [-1.28, 2.24, -2.56], "O249": [1.45, -2.28, -2.67], "Hf46": [1.27, -0.64, -3.59], "O218": [-3.64, 2.26, 1.17], "O122": [-0.59, -0.98, -4.19], "Si189": [-4.46, -0.36, -1.14], "Hf42": [-2.53, -1.53, -3.76], "O260": [0.9, 4.87, 0.14], "O248": [-4.61, 1.2, -1.78], "O265": [-0.17, 4.54, -2.33], "Hf48": [-3.24, 1.76, -3.55], "O140": [0.51, 4.11, 2.82], "Hf41": [-0.21, 3.37, -3.95], "O118": [2.52, 0.55, -4.83], "O130": [1.82, 3.48, -4.17], "O94": [0.2, 2.0, -5.48]}, "top, those over 0.1 Å from the start": {"H268": [0.0, 0.0, 0.0], "O211": [0.94, -0.81, -0.06], "O237": [-1.02, 0.75, -0.16], "Si152": [-0.92, 0.77, -1.96], "Si161": [2.52, -0.53, -0.73], "Si151": [-2.47, 0.79, 0.8], "O149": [2.38, 0.37, -2.03], "O261": [-2.19, 0.24, 2.29], "O232": [-3.35, -0.27, -0.01], "O233": [-2.36, 0.1, -2.51], "O145": [-1.38, 2.27, -2.5], "O249": [1.37, -2.2, -2.62], "Hf46": [1.14, -0.53, -3.5], "O218": [-3.25, 2.24, 0.91], "O122": [-0.65, -1.05, -4.26], "O140": [0.55, 4.25, 2.84]}, "end, those over 0.1 Å from the start": {"H268": [-0.65, 1.91, 0.34], "O211": [1.21, -0.99, -0.2], "O237": [-1.3, 1.27, 0.0], "Si152": [-0.89, 0.78, -1.94], "Si161": [2.68, -0.67, -0.84], "O149": [2.56, 0.25, -2.15], "O232": [-3.26, -0.21, -0.01], "Hf46": [1.21, -0.59, -3.52], "O218": [-3.55, 2.29, 1.1]}}, "other_routes_in_r²SCAN": ["Its top lies 0.53 eV under the given one's, and in it Si161–O249 also forms.", "Its top lies 0.30 eV over the given one's."], "run_times": ["r²SCAN relaxation in our DFT code (267 atoms): 128 s on 16 vCPUs (AMD EPYC).", "r²SCAN single point with a search for lower states in our DFT code, 4 runs (267 atoms): 174 to 616 s each on 32 vCPUs (AMD EPYC, Intel Xeon).", "sketches of the reaction's routes from a model of springs: 4 s on 2 vCPUs (AMD EPYC).", "searches for saddles and their ends with a learned potential, and not DFT (267 atoms): 41 s on one shared H100.", "r²SCAN single point in our DFT code, 4 runs (267 atoms): 70 to 123 s each on 16 vCPUs (AMD EPYC, Intel Xeon).", "r²SCAN relaxation of a reaction's end in our DFT code, 6 runs (267 atoms): 155 to 504 s each on 16 vCPUs (AMD EPYC, Intel Xeon).", "r²SCAN elastic band in our DFT code, 3 runs (267 atoms): 797 to 1,539 s each on 32 vCPUs (AMD EPYC, Intel Xeon).", "HSE06 relaxation in our DFT code (267 atoms): 445 s on 32 vCPUs (AMD EPYC).", "HSE06 single point with a search for lower states in our DFT code, 4 runs (267 atoms): 59 to 62 s each on one H200.", "HSE06 relaxation of a reaction's end in our DFT code, 2 runs (267 atoms): 22 s each on one H200.", "HSE06 elastic band in our DFT code (267 atoms): 164 s on one H200.", "HISS single point with a search for lower states in our DFT code, 4 runs (267 atoms): 76 to 89 s each on one H200.", "r²SCAN displacements of hydrogen in our DFT code, 3 runs (267 atoms): 243 to 787 s each on 16 vCPUs (AMD EPYC, Intel Xeon)."]}